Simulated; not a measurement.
{"formula": "Au5Zn2Al", "space_group": "Pbam", "property": "Mössbauer parameters", "of": {"nucleus": "197Au"}, "method": {"name": "r²SCAN", "program": "dft", "known_error": "Those of linear gold(I) were 11 to 38% too small, and those of square-planar gold(III) up to 1.9 mm/s off, most of all where the measured one is near zero."}, "notes": ["Spin–orbit coupling is left out, which can move the gradients at and beside Au. In our tests it moved some heavy elements' by next to nothing, and Bi's in Bi₂Se₃ by over half."], "caution": "Some of these results are doubtful; see the notes after them.", "values": {"sites": {"Au1": {"isomer_shift_mm_per_s": null, "quadrupole_splitting_mm_per_s": 0.98, "Vzz_1e21_V_per_m2": 9.13, "asymmetry": 0.28, "Vzz_axis": "at 53° to its shortest bond (to Zn)"}, "Au2": {"isomer_shift_mm_per_s": null, "quadrupole_splitting_mm_per_s": -1.02, "Vzz_1e21_V_per_m2": -9.44, "asymmetry": 0.3, "Vzz_axis": "along a (towards a neighbouring Au)"}, "Au3": {"isomer_shift_mm_per_s": null, "quadrupole_splitting_mm_per_s": 0.3, "Vzz_1e21_V_per_m2": 2.8, "asymmetry": 0.22, "Vzz_axis": "at 55° to its shortest bond (to Al)"}}}, "structure": {"cell": {"a": 5.592, "b": 10.968, "c": 4.238}, "sites": [["Au", "2a", 0, 0, 0], ["Au", "4g", 0.0904, 0.2664, 0], ["Au", "4h", 0.1836, 0.6039, 0.5], ["Zn", "4h", 0.1663, 0.8597, 0.5], ["Al", "2c", 0, 0.5, 0]], "relaxed_in": "r²SCAN", "starting_structure": "a calculated one from the Alexandria database"}, "ground_state": {"method": "r²SCAN", "program": "dft", "energy_above_hull_meV_per_atom": 18, "magnetic_order": "none"}, "notes_on_the_results": {"notes": ["The parameters are for atoms at rest. Velocities are for the γ ray of 77.3 keV. The splitting has the sign of eQVzz, for the ground level's tabulated quadrupole moment Q of +547 mb (Stone, IAEA, INDC(NDS)-0833, 2021). A site's number counts its element's sites in the structure's order.", "At Au1 the isomer shift comes out as +1.42 mm/s.", "At Au2 the isomer shift comes out as +1.05 mm/s.", "At Au3 the isomer shift comes out as +1.87 mm/s.", "At Au3, a coarser mesh of k-points changes the quadrupole splitting by 0.04 mm/s.", "By Löwdin's projections in the DFT code, Au1's d orbitals hold 9.74 electrons, and dxy + dx²−y² − (dxz + dyz)/2 − dz² is +0.01, with z along the axis of Vzz; Au2's d orbitals hold 9.74 electrons, and dxy + dx²−y² − (dxz + dyz)/2 − dz² is −0.01, with z along the axis of Vzz; Au3's d orbitals hold 9.72 electrons, and dxy + dx²−y² − (dxz + dyz)/2 − dz² is 0.00, with z along the axis of Vzz. These counts move charge from anions to cations, so they compare only between sites with like neighbours, and to about 0.03 electron. A positive imbalance makes Vzz more positive, but uneven p orbitals, which aren't counted, often outweigh it.", "The isomer shift is against a source in Pt, from the density at the nucleus by a straight line that is fitted to the measured shifts of 12 sites. It misses those by nearly a fifth of their range, so the shift isn't given as a value."]}, "run_times": {"this_property": ["r²SCAN single point with electric field gradients (16 atoms, 704 k-points): 82 s on 4 vCPUs (Intel Xeon).", "r²SCAN single point with electric field gradients on a coarser k-mesh as a check (16 atoms, 378 k-points): 1.9 min on 4 vCPUs (Intel Xeon).", "r²SCAN single point (16 atoms, 378 k-points): 35 s on 16 vCPUs (Intel Xeon).", "Together these used 22 vCPU-minutes."]}}